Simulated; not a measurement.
{"formula": "K2WBr6", "space_group": "I4/m", "property": "effective masses", "method": {"name": "r²SCAN+U+rVV10 without spin–orbit coupling or phonons, as the bare bands' conductivity masses, averaged over each edge's carriers at 300 K", "program": "The DFT code and BoltzTraP2 26.3.1"}, "notes": ["A carrier's mass is the harmonic mean over directions.", "The distance to the next band is the least at one k-point, among the states within 0.1 eV of the edge.", "Spin–orbit coupling on its heavy atoms can change the masses markedly.", "Spin–orbit coupling splits a degenerate valence top, and can make the holes' density-of-states mass lighter.", "The moments are held in their order, which a real crystal may have lost at 300 K. Another order, even of nearly the same energy, can halve or double a heavy mass.", "Values are capped at 50 mₑ. A heavier mass is only rough, and the interpolation's noise can make it far too light.", "These masses can depend strongly on the U, and with the same U two codes differed by a quarter in one of our tests. Real carriers in such a crystal may hop as small polarons, which are left out.", "The remaining notes are on the crystal's structure and ground state.", "The magnetic orders were compared without spin–orbit coupling, which is strong on W, and can change which is lowest.", "r²SCAN+U+rVV10 can choose the wrong magnetic order, or give one to a crystal that really has none."], "caution": "Some of these results are doubtful; see the notes after them.", "values": {"electron_mass_mₑ": 1.3, "electron_masses_by_direction_mₑ": {"in the ab plane": 0.88, "along c": "over 50"}, "electron_density_of_states_mass_mₑ": 2.1, "effective_density_of_conduction_states_at_300_K_per_cm3": 7.8e+19, "distance_to_the_next_conduction_band_of_its_spin_eV": 1.13, "hole_mass_mₑ": 11, "hole_masses_by_direction_mₑ": {"in the ab plane": 11, "along c": 13}, "hole_density_of_states_mass_mₑ": 14, "effective_density_of_valence_states_at_300_K_per_cm3": 1.3e+21, "distance_to_the_next_valence_band_of_its_spin_eV": 0.0}, "structure": {"cell": {"a": 7.025, "c": 11.175}, "sites": [["K", "4d", 0, 0.5, 0.25], ["W", "2a", 0, 0, 0], ["Br", "4e", 0, 0, 0.2329], ["Br", "8h", 0.1928, 0.3047, 0]], "relaxed_in": "r²SCAN+U+rVV10 (U = 3 eV on W)", "starting_structure": "a calculated one, made by putting other elements into a structure from the Materials Project or the Crystallography Open Database and relaxing it with the learned potential PET-OMat"}, "ground_state": {"method": "r²SCAN+U+rVV10", "program": "dft", "energy_above_hull_meV_per_atom": 0, "magnetic_order": "antiferromagnetic"}, "notes_on_the_results": {"notes": ["Electrons: 0.88 mₑ in the ab plane and over 99000 along c, with a harmonic mean of 1.32. Their density-of-states mass, with all bands and valleys, is 2.13 mₑ. At the edge's own wavevector, the next band of its spin lies 1.16 eV higher. Among the states within 0.1 eV of the edge, that vertical distance falls to about 1.13 eV.", "Two bands of one spin meet at the valence top, to within 5 meV.", "The magnetic cell is twice as large as the crystal's primitive cell. That folds the bands, so the next band can be the same one, brought from another wavevector.", "The remaining notes are on the crystal's structure and ground state.", "The gap in r²SCAN+U+rVV10 may be too narrow, but a U on Mo or W can also open a gap in a crystal that is really a metal."], "on_the_method": {"known_error": "We have no test on magnets or on bands as narrow as its holes', whose masses depend strongly on the functional and the U, and whose real carriers often hop as small polarons."}}, "run_times": {"this_property": ["r²SCAN+U+rVV10 single point with band energies, 6 runs (18 atoms, 72 k-points, spin-polarised): from 9 s (bands at 1 k-point) to 60 s (bands at 320 k-points) on 16 vCPUs, summing to 3.2 min.", "BoltzTraP2, band interpolation and Boltzmann transport (18 atoms, 18 bands, 348 irreducible k-points): 4 s on 4 vCPUs (AMD EPYC).", "Together these used 52 vCPU-minutes."]}}